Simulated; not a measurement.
{"formula": "TbPO4", "space_group": "I4_1/amd", "property": "relaxed structure and ground state", "method": {"name": "optB88-vdW", "program": "VASP 6.6.1", "in_general": "The crystal is relaxed with density functional theory in VASP, a plane-wave PAW code, using optB88-vdW, a nonlocal van der Waals functional, with spin. DFT starts from a learned potential's guess (PET-MAD or PET-OMat) where that lies near the starting structure, and from the starting structure too where the guess goes far. A few collinear magnetic orders are tried wherever a moment survives, and the relaxation keeps the starting symmetry unless such an order lowers it. All this is at 0 K, for perfectly ordered crystals, without zero-point energy, spin–orbit coupling or a Hubbard U. VASP gives the energies, forces and stresses, and our own optimiser moves the atoms and the cell, with the stress corrected for the finite cutoff.", "caveats": ["Holding 4f in the core can leave false steps in formation energy against La and Lu, which keep it in the valence. We haven't measured them in optB88-vdW. A frozen 4f shell overstates the lanthanides' contraction. In our r²SCAN tests against measured cells, insulators' volumes were typically 2% too large with Pr or Nd and 1 to 2% too small with Dy to Tm, against 0.5% too large with Y, La or Lu.", "Our PAW files hold the 4f electrons of Tb in the core, as those of a trivalent ion, so its 4f moments and levels are left out unless a method treats that shell by name."]}, "notes": ["Tb is calculated as trivalent, with its 4f electrons held in the core, so their moment and levels are left out.", "Holding 4f in the core can leave false steps in formation energy against La and Lu, which keep it in the valence. We haven't measured them in optB88-vdW. A frozen 4f shell overstates the lanthanides' contraction. In our r²SCAN tests against measured cells, insulators' volumes were typically 2% too large with Pr or Nd and 1 to 2% too small with Dy to Tm, against 0.5% too large with Y, La or Lu."], "values": {"volume_Å3_per_atom": 12.23, "density_g_per_cm3": 5.75, "formation_energy_eV_per_atom": -3.239, "band_gap_eV": 5.97, "least_direct_gap_eV": 5.97, "magnetic_order_without_4f_moments": "none"}, "structure": {"origin_choice": 2, "cell": {"a": 6.943, "c": 6.089}, "sites": [["Tb", "4a", 0, 0.75, 0.125], ["P", "4b", 0, 0.25, 0.375], ["O", "16h", 0, 0.0751, 0.2159]], "relaxed_in": "optB88-vdW", "starting_structure": "a measured one from the Crystallography Open Database", "before_relaxation": {"space_group": "I4_1/amd", "origin_choice": 2, "cell": {"a": 6.931, "c": 6.061}, "sites": [["Tb", "4a", 0, 0.75, 0.125], ["P", "4b", 0, 0.25, 0.375], ["O", "16h", 0, 0.0764, 0.2175]]}}, "measured": ["Measured at an unlisted temperature: a = 6.931 Å and c = 6.061 Å (Ni et al., American Mineralogist 80, 21, 1995; COD 9001655). The relaxed volume is 0.8% larger. In the measured cell, the relaxed fractional coordinates put every atom within 0.02 Å of its measured place."], "notes_on_the_results": {"notes": ["Relaxed TbPO₄: space group I4_1/amd, 12 atoms in the primitive cell, 12.23 Å³ per atom, 5.75 g/cm³", "Neighbours: Tb has 8 O (4 at 2.32 and 4 at 2.40 Å) [distorted TbO₈ triangular dodecahedron]. P has 4 O at 1.55 Å. O has 1 P at 1.55 Å and 2 Tb at 2.32 and 2.40 Å. The shortest Tb–Tb distance is 3.79 Å.", "Formation energy: −3.239 eV per atom, from hcp Tb (space group P6_3/mmc), black P (space group Cmce; measured enthalpies start from red P or else from white P, which lies higher) and O₂ molecules.", "Magnetism: no moments survive from a start with parallel spins. Tb's 4f moment is left out, since its 4f electrons are held in the core.", "Band gap (optB88-vdW): 5.97 eV, direct, at Γ."]}, "run_times": {"this_calculation": ["VASP, optB88-vdW single point, 2 runs (12 atoms): 27 s (32 k-points, spin-polarised, light settings) and 39 s (5×5×5 k-mesh) on 16 vCPUs (AMD EPYC).", "The learned potential PET-OMat, finite-difference Hessian to precondition DFT's relaxation (12 atoms): 10 s on 4 vCPUs (Intel Xeon).", "VASP, optB88-vdW relaxation (12 atoms, 32 k-points, 3 steps): 67 s on 16 vCPUs (AMD EPYC).", "VASP, optB88-vdW single point with band energies (12 atoms, 4×4×4 k-mesh, bands at 78 k-points): 76 s on 16 vCPUs (Intel Xeon).", "Together these used 56 vCPU-minutes."]}}